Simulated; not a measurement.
{"what": "The least recoil energy that knocks OSiCl₃ off a surface, as in sputtering and in the ion step of plasma atomic layer etching", "surface": "α-quartz SiO₂(0001) with 9.7 geminal silanols per nm², then modified (OH replaced by Cl: 14 in the cell, or 9.7 per nm²)", "kick": "It's given to the group OSiCl₃, led by its O, along the outward normal. All its atoms get the same velocity, whereas a real collision usually hits one. Of a recoil of the O alone, only 11% would be the motion of the group as a whole, so its threshold could be quite different.", "series": "Other records change the material, its ending, the modifier, its coverage, the kicked atoms or the angle.", "method": "Born–Oppenheimer molecular dynamics in plane-wave PAW DFT, with r²SCAN in VASP, a cutoff of 400 eV and no dipole correction. It has Γ alone, Gaussian smearing of 0.08 eV, whose free energy it follows, and the PAW files Cl, H, O and Si.", "search": "The kicked atoms are given one common velocity, and the rest start still, at 0 K. Velocity Verlet moves them on VASP's forces, with no thermostat and a time step that keeps each move under about 0.1 Å. As bonds stretch, the electrons are solved again from spin-polarised starts, and a lower state is taken. A trial near the threshold then goes back to about where that state became the lower. The energy that it still gains is added to the outward motion of the kicked atoms and their ligands. A trial ends once the leading atom has turned back, or has come clear, with whatever it carries, by 2.5 Å more than the covalent radii's sum and at least 4 Å, or by 0.8 Å less once it's over the whole slab and pulled by under 0.2 eV/Å. One that does neither in 1.6 ps or 700 steps, or that nears the slab's next image, counts as not leaving. One that is clear counts as leaving if it has energy to spare. That is its kinetic energy along the normal, less the binding that remains and the numerical drift of the total energy, of which a hot molecule, or one with atoms that weren't kicked, is charged only its rise's share. The binding comes from the slab and the fragment calculated apart, each neutral and as it stands. Kicks are tried until one that takes it off and one that doesn't lie within 6%. That assumes that a stronger kick never does less, which can fail where the atom runs into others or can take them with it. Where that seemed likely, a weaker kick was tried too.", "limits": "This is one site and one direction, and counts only the first flight. What leaves is taken to be neutral, and the electrons stay in their lowest state that was found. Their total spin is free to change, which a real flight may be too quick for, and would then cost more. There are no vibrations, which would spread the threshold, and no spin–orbit coupling, which would lower it for a heavy open-shell atom. It isn't the ion energy at which sputtering begins, since an ion passes on only part of its energy, and that has to be turned outwards.", "check_against_measurements": "Three thresholds in r²SCAN were checked against electron-beam damage. A threshold's largest part is the energy to free an atom, which was checked by 24 elements' cohesive energies, without zero-point or spin–orbit terms. In r²SCAN those are a mean of 0.36 eV (6%) off, and the differences between elements 0.51 eV (25%), of which 94% have the right sign. The three thresholds meet the marks that were set beforehand, and those differences miss theirs, of 20%. Neither check has a surface of this sort, so it's unchecked.", "slab": "Cl₁₄H₁₄O₇₀Si₃₅, over 144 Å². The slab was cut from the bulk crystal, with five planes of Si. Its lowest layers are held at the bulk's places, and their cut bonds are capped with OH. Its top was annealed with the learned potential PET-MAD-S 1.6, and r²SCAN+rVV10 then chose among several forms. The modified layer is the lowest, in r²SCAN+rVV10 in our DFT code, of those that learned potentials proposed after 58,561 trial structures. A plasma leaves a layer that is less ordered, and often thicker. Its lattice is r²SCAN+rVV10's, from our DFT code. Its free atoms were relaxed in r²SCAN in VASP, to a largest force of 0.03 eV/Å.", "threshold_in_r²SCAN": {"eV": 20.5, "between_eV": [19.98, 21.11], "found": "as the middle of those two kicks, to within 2.8%", "the_O_leaves_just_above_it_as": "OSiCl₃", "ratio_to_the_frozen_removal_energy": 3.62}, "doubts": ["Some of these results are doubtful; see the notes after them."], "the_kicked_atoms": {"about": "In r²SCAN, before the kick. Bonds are judged by distance, up to 1.25 times the covalent radii's sum, but none is counted between a compound's cations, and only one for an H on a non-metal. Bader's charges scatter by about 0.1 e between like atoms.", "kicked_mass_Da": 150.4, "depth_of_the_O_under_the_highest_atom_Å": 2.95, "bonds_to_the_rest_Å": {"O–Si": [1.62]}, "bonds_within_the_group_Å": {"O–Si": [1.6], "Si–Cl": [2.0, 2.01, 2.02]}, "in_the_way": "Going straight, a kicked Cl would pass 1.80 Å from Cl 121. They're 3.68 Å apart at rest, and their covalent radii sum to 2.04. So it probably has to squeeze past, and the threshold may not be a measure of its bonds alone.", "Bader_charges_e": {"the_kicked_O": -1.62, "the_whole_group": -0.82, "mean_of_the_atoms_that_hold_it": {"Si": 3.24}}, "the_slab's_gap_on_these_k_points_eV": 6.01}, "frozen_removal_energy": {"about": "The energy to take the kicked atoms far away with every atom frozen, theirs and the slab's, as single points on the r²SCAN structure. The slab and the free atoms are each neutral, and each the lowest that a few starting spins led to. The other methods start from r²SCAN's electronic states, and only rVV10 has long-range dispersion. Nothing relaxes, so it's more than a desorption energy.", "eV": {"r²SCAN": 5.68, "r²SCAN+rVV10": 6.3, "PBEsol": 5.64, "RPBE": 4.1, "HSE06": 5.29}, "the_methods": "agree that it costs energy", "spread_eV": 2.2, "spread_%_of_r²SCAN's": 38.7, "moments_in_r²SCAN_μB": {"free OSiCl₃": 1, "the slab that is left": 1.0}}, "trials_in_r²SCAN": [{"kick_eV": 8.249, "outcome": "the O turned back", "after_fs": 153, "steps_calculated": 53, "highest_rise_of_the_group's_centre_Å": 2.02, "drift_of_the_total_energy_%_of_the_kick": 2.1}, {"kick_eV": 10.31, "outcome": "the O turned back", "after_fs": 149, "steps_calculated": 53, "highest_rise_of_the_group's_centre_Å": 2.28, "drift_of_the_total_energy_%_of_the_kick": 1.7}, {"kick_eV": 12.89, "outcome": "the O turned back", "after_fs": 154, "steps_calculated": 57, "highest_rise_of_the_group's_centre_Å": 2.61, "drift_of_the_total_energy_%_of_the_kick": 1.6}, {"kick_eV": 19.98, "outcome": "the O turned back", "kicked_atoms_that_tore_off_the_O": ["SiCl₃"], "others_that_flew_clear_and_were_taken_out": ["SiCl₃, with 3.43 eV along the normal"], "after_fs": 136, "steps_calculated": 64, "highest_rise_of_the_group's_centre_Å": 3.42, "gained_by_changes_of_spin_state_eV": 0.01, "drift_of_the_total_energy_%_of_the_kick": 0.7}, {"kick_eV": 21.11, "outcome": "OSiCl₃ leaves", "after_fs": 166, "steps_calculated": 83, "highest_rise_of_the_group's_centre_Å": 4.95, "kinetic_energy_along_the_normal_eV": 3.78, "binding_that_remains_eV": 0.02, "spare_eV": 3.66, "gained_by_changes_of_spin_state_eV": 0.01, "drift_of_the_total_energy_%_of_the_kick": 0.7}, {"kick_eV": 22.3, "outcome": "OCl₃Si leaves", "after_fs": 127, "steps_calculated": 75, "highest_rise_of_the_group's_centre_Å": 4.56, "kinetic_energy_along_the_normal_eV": 6.5, "binding_that_remains_eV": 0.04, "spare_eV": 6.34, "gained_by_changes_of_spin_state_eV": 0.02, "drift_of_the_total_energy_%_of_the_kick": 0.8}, {"kick_eV": 24.88, "outcome": "OSiCl₃ leaves", "after_fs": 112, "steps_calculated": 74, "highest_rise_of_the_group's_centre_Å": 4.72, "kinetic_energy_along_the_normal_eV": 10.62, "binding_that_remains_eV": 0.07, "spare_eV": 10.46, "gained_by_changes_of_spin_state_eV": 0.03, "drift_of_the_total_energy_%_of_the_kick": 0.5}, {"kick_eV": 30.97, "outcome": "OSiCl₃ leaves", "after_fs": 97, "steps_calculated": 70, "highest_rise_of_the_group's_centre_Å": 5.1, "kinetic_energy_along_the_normal_eV": 18.99, "binding_that_remains_eV": 0.02, "spare_eV": 18.92, "gained_by_changes_of_spin_state_eV": 0.03, "drift_of_the_total_energy_%_of_the_kick": 0.2}], "the_slowest_flight_that_left": {"about": "In r²SCAN, after the kick of 21.11 eV. The rise, the kinetic energy and the pull are along the normal, for the centre of mass of the kicked atoms with any ligands that hung on them, less any that have broken away. Their moment is that within the PAW spheres, which hold only part of it. Rows are left out where a bonded atom had swung too far from the leading one to be counted.", "columns": ["fs", "rise_Å", "kinetic_energy_eV", "the_cell's_potential_energy_eV", "pull_back_eV_per_Å", "moment_μB"], "rows": [[9.9, 0.51, 19.34, 1.43, 4.99, 0.0], [20.25, 1.0, 16.62, 3.17, 6.01, 0.0], [32.58, 1.54, 12.98, 5.54, 7.42, 0.0], [45.79, 2.04, 9.43, 7.61, 6.34, 0.0], [82.93, 3.11, 4.49, 12.91, 2.95, 0.0], [100.59, 3.51, 3.92, 11.59, 0.52, 0.36], [122.88, 4.01, 3.79, 9.86, 0.0, 0.71], [145.61, 4.51, 3.79, 10.32, 0.0, 0.81]], "hardest_pull_eV_per_Å": 7.48, "at_a_rise_of_Å": 1.61, "as_OSiCl₃_comes_clear": {"angle_from_the_normal_deg": 20, "kinetic_energy_of_its_sideways_motion_eV": 0.52, "kinetic_energy_of_its_rotation_and_vibration_eV": 2.33, "kinetic_energy_of_the_slab_eV": 3.61, "largest_move_of_an_atom_of_the_slab_Å": 1.34}}, "tests_of_the_method": {"The frozen removal energy in r²SCAN on a shifted 2×2 mesh": {"eV": 5.68, "difference_eV": 0.0, "difference_%": 0.1}}, "structure": {"about": "In Å, with atoms counted from 0.", "cell": [[12.878, 0.0, 0.0], [-6.439, 11.153, 0.0], [0.0, 0.0, 24.8]], "symbols": ["Si", "Si", "Si", "Si", "Si", "Si", "Si", "O", "O", "O", "O", "O", "O", "O", "O", "O", "O", "O", "O", "O", "O", "Si", "Si", "Si", "Si", "Si", "Si", "Si", "O", "O", "O", "O", "O", "O", "O", "O", "O", "O", "O", "O", "O", "O", "H", "H", "H", "H", "H", "H", "H", "H", "H", "H", "H", "H", "H", "H", "O", "O", "O", "O", "O", "O", "O", "O", "O", "O", "O", "O", "O", "O", "Si", "Si", "Si", "Si", "Si", "Si", "Si", "O", "O", "O", "O", "O", "O", "O", "O", "O", "O", "O", "O", "O", "O", "Si", "Si", "Si", "Si", "Si", "Si", "Si", "O", "O", "O", "O", "O", "O", "O", "O", "O", "O", "O", "Si", "Si", "Si", "Si", "Si", "Si", "Si", "O", "Cl", "Cl", "O", "Cl", "Cl", "Cl", "Cl", "Cl", "Cl", "Cl", "Cl", "Cl", "O", "Cl", "Cl", "Cl"], "positions": [[-0.493, 2.562, 3.098], [-1.413, 7.342, 3.098], [4.106, 0.968, 3.098], [3.186, 5.748, 3.098], [2.267, 10.528, 3.098], [7.786, 4.155, 3.098], [6.866, 8.935, 3.098], [0.478, 3.7, 3.697], [-0.442, 8.48, 3.697], [5.077, 2.107, 3.697], [4.157, 6.887, 3.697], [9.677, 0.514, 3.697], [8.757, 5.293, 3.697], [-5.042, 10.073, 3.697], [-2.709, 11.097, 4.291], [2.81, 4.724, 4.291], [1.891, 9.504, 4.291], [7.41, 3.131, 4.291], [6.49, 7.911, 4.291], [-0.869, 1.538, 4.291], [-1.789, 6.317, 4.291], [-3.974, 10.299, 4.89], [1.545, 3.926, 4.89], [0.625, 8.706, 4.89], [6.144, 2.333, 4.89], [5.224, 7.113, 4.89], [10.744, 0.739, 4.89], [-3.054, 5.519, 4.89], [0.299, 1.628, 2.0], [-0.621, 6.408, 2.0], [4.898, 0.035, 2.0], [3.978, 4.815, 2.0], [3.058, 9.595, 2.0], [8.578, 3.222, 2.0], [7.658, 8.001, 2.0], [-1.658, 3.46, 2.441], [-2.578, 8.24, 2.441], [2.942, 1.867, 2.441], [2.022, 6.647, 2.441], [7.541, 0.274, 2.441], [6.621, 5.054, 2.441], [5.701, 9.833, 2.441], [0.004, 0.703, 2.009], [-0.916, 5.483, 2.009], [-1.836, 10.263, 2.009], [3.683, 3.89, 2.009], [2.764, 8.669, 2.009], [8.283, 2.296, 2.009], [7.363, 7.076, 2.009], [10.314, 3.192, 2.192], [-3.484, 7.972, 2.192], [2.035, 1.599, 2.192], [1.115, 6.379, 2.192], [6.634, 0.006, 2.192], [5.714, 4.786, 2.192], [4.794, 9.565, 2.192], [2.002, 2.553, 5.588], [1.187, 7.362, 5.568], [6.616, 0.919, 5.501], [5.526, 5.692, 5.611], [4.771, 10.486, 5.494], [10.358, 4.122, 5.465], [-3.508, 8.88, 5.502], [-4.627, 11.144, 6.085], [0.771, 4.86, 5.95], [-0.077, 9.556, 6.078], [5.451, 3.147, 6.098], [4.563, 7.987, 6.081], [10.124, 1.628, 6.109], [9.13, 6.348, 6.095], [1.812, 1.445, 6.759], [0.821, 6.28, 6.704], [-0.08, 11.035, 6.713], [5.31, 4.598, 6.795], [4.525, 9.459, 6.712], [10.197, 3.126, 6.725], [-3.797, 7.839, 6.706], [0.386, 1.551, 7.511], [-0.61, 6.602, 7.367], [4.964, 0.106, 7.481], [3.865, 4.578, 7.554], [3.093, 9.664, 7.423], [8.81, 3.474, 7.479], [7.626, 8.074, 7.37], [2.987, 1.677, 7.844], [1.936, 6.231, 7.892], [7.511, 0.095, 7.821], [6.526, 4.818, 7.851], [5.669, 9.71, 7.822], [-1.421, 3.382, 7.718], [-2.702, 8.042, 7.871], [-0.05, 2.836, 8.386], [-1.397, 7.387, 8.54], [4.24, 1.01, 8.603], [2.516, 4.809, 8.447], [2.317, 10.532, 8.535], [7.881, 4.261, 8.536], [7.014, 9.113, 8.445], [-0.501, 8.573, 9.176], [5.224, 2.115, 9.232], [8.718, 5.454, 9.264], [-4.752, 10.23, 8.821], [3.74, 0.158, 9.881], [2.859, 4.705, 10.018], [1.808, 9.608, 9.752], [7.476, 3.256, 9.731], [6.722, 8.456, 9.892], [-0.301, 2.457, 9.943], [-1.772, 6.345, 9.716], [-3.988, 10.428, 10.241], [3.689, 4.286, 11.326], [0.566, 8.796, 10.373], [6.084, 2.837, 10.399], [5.558, 8.018, 10.901], [11.699, 3.064, 11.156], [-2.923, 5.391, 10.313], [1.231, 3.822, 8.317], [3.527, 11.935, 9.309], [-3.332, 8.744, 11.114], [5.245, 4.131, 10.909], [1.158, 7.03, 11.098], [3.44, 5.586, 12.843], [6.563, 1.744, 12.011], [-0.227, 9.769, 11.938], [-3.376, 5.849, 12.228], [-6.475, 6.821, 12.261], [4.613, 9.502, 11.876], [3.051, 2.515, 12.041], [4.207, 7.217, 9.634], [-2.371, 3.878, 10.435], [-5.273, 11.23, 11.571], [10.938, 1.668, 12.388], [12.835, 4.26, 12.32]], "held_atoms": [0, 1, 2, 3, 4, 5, 6, 7, 8, 9, 10, 11, 12, 13, 14, 15, 16, 17, 18, 19, 20, 21, 22, 23, 24, 25, 26, 27, 28, 29, 30, 31, 32, 33, 34, 35, 36, 37, 38, 39, 40, 41, 42, 43, 44, 45, 46, 47, 48, 49, 50, 51, 52, 53, 54, 55], "kicked_atoms": [106, 113, 125, 126, 128], "direction_of_the_kick": [0, 0, 1], "moves_of_over_0.2_Å_by_the_end_of_the_trial_at_21.11_eV": {"O 62": [0.35, 0.02, -0.12], "O 67": [-0.26, 0.03, -0.15], "O 77": [0.16, 0.19, 0.0], "O 78": [0.08, -0.15, 0.2], "O 79": [0.0, -0.17, 0.23], "O 80": [0.12, 0.05, 0.3], "O 83": [0.07, 0.19, -0.18], "O 88": [0.11, 0.09, -0.28], "Si 93": [-0.1, -0.13, 0.15], "Si 94": [0.05, 0.14, 0.19], "Si 97": [-0.35, -0.38, -0.06], "O 99": [0.08, -0.32, 0.23], "O 101": [-0.69, -0.73, 0.89], "O 102": [-0.63, -0.23, -0.21], "O 103": [0.15, 0.38, 0.18], "O 106": [-0.32, 0.42, 4.74], "Si 109": [-0.36, -0.21, 0.45], "Si 113": [0.22, 0.95, 5.15], "O 116": [-0.01, 0.18, 0.31], "Cl 118": [0.1, 0.2, 0.69], "O 119": [0.0, -0.13, 0.22], "Cl 121": [-0.23, -0.95, 0.36], "Cl 122": [0.1, -0.01, 0.2], "Cl 124": [-0.49, -0.02, -0.1], "Cl 125": [1.46, 0.38, 3.76], "Cl 126": [1.83, 1.42, 4.66], "Cl 127": [-0.16, -0.25, -1.03], "Cl 128": [-0.36, 1.2, 6.36], "Cl 130": [0.22, -0.15, 0.9]}}, "notes_on_the_results": {"doubts": ["A kick of 19.98 eV already tears SiCl₃ off the O, which stays. So the kick that the O needs doesn't show how strongly it's held."]}, "run_times": ["r²SCAN relaxation in VASP (133 atoms): 847 s on 32 vCPUs (AMD EPYC).", "single point in VASP (r²SCAN), 8 runs (128 to 133 atoms): 80 to 687 s each on 32 vCPUs (AMD EPYC, Intel Xeon).", "single points of a free atom or molecule in VASP, in several spin states (r²SCAN), 5 runs (5 atoms): 53 to 110 s each on 16 vCPUs (AMD EPYC, Intel Xeon).", "a leg of a r²SCAN trajectory in VASP, 24 runs (133 atoms): 694 to 6,712 s each on 32 vCPUs (AMD EPYC, Intel Xeon).", "single points in VASP (r²SCAN, r²SCAN+rVV10, PBEsol, RPBE), 2 runs (128 to 133 atoms): 153 to 289 s each on 32 vCPUs (AMD EPYC).", "single points of a free atom or molecule in VASP, in several spin states (r²SCAN, r²SCAN+rVV10, PBEsol, RPBE) (5 atoms): 83 s on 16 vCPUs (AMD EPYC).", "r²SCAN single point in VASP, with Bader's charges by critic2 (133 atoms): 194 s on 32 vCPUs (AMD EPYC).", "single points in VASP (r²SCAN, HSE06), 2 runs (128 to 133 atoms): 580 to 1,084 s each on 32 vCPUs (AMD EPYC).", "single points of a free atom or molecule in VASP, in several spin states (r²SCAN, HSE06) (5 atoms): 127 s on 16 vCPUs (AMD EPYC)."]}